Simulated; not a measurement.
{"property": "core-level binding energies and their shifts (XPS)", "surface": "α-cristobalite SiO₂(101) with 4.9 NH₂ per nm²", "species": "What this step leaves on the surface.", "step": "First ligand exchange, on α-cristobalite SiO₂(101) with 4.9 NH₂ per nm²: AlMe₂(OiPr) monomer binds at N–H and loses Me as CH₄", "equation": "N–H* + AlMe₂(OiPr) → N–AlMe(OiPr)* + CH₄", "notation": "A star marks what is bound to the surface. Me is methyl and OiPr is isopropoxo. AlMe₂(OiPr) arrives as a monomer. Such compounds can form dimers or chains, and the energies leave out what it takes to part those.", "molecules": ["AlMe₂(OiPr), isopropoxodimethylaluminium (DMAI)", "CH₄, methane"], "structure_from": "r²SCAN+rVV10 in our DFT code relaxed it, after a search with a learned potential. In that functional the step's energy is -2.39 eV, where a negative one is downhill. That doesn't show that the step occurs, and the product may have lower forms.", "series": ["Core levels after a step on several surfaces: AlMe₂(OiPr) monomer binds at X–H and loses Me as CH₄, changing the surface", "Core levels after a step on α-cristobalite SiO₂(101) with 4.9 NH₂ per nm²: a precursor of Al binds at N–H and loses Me as CH₄, changing the rest of the precursor"], "slab": "The slab was cut from the bulk crystal, with two sheets of tetrahedra. Its lowest layers are held at the bulk's places, and their cut bonds are capped with H. Its top was annealed with the learned potential PET-MAD-S 1.6, and r²SCAN+rVV10 then chose among several forms. Here its cell has 57 O, 32 Si, 8 N, 33 H, Al and 4 C in all, on 1.63 nm², which makes 0.61 of the added species per nm². Its top sheet keeps the crystal's tilts. In r²SCAN+rVV10 another pattern of tilts is lower, by 9 meV for each NH₂. The clean face is metastable, as a rearranged form of a slab of 120 atoms lies about 0.1 eV lower in r²SCAN+rVV10.", "definition": "A binding energy is the energy that takes one electron out of that atom's core shell, with the other electrons relaxed and the nuclei held, as in the main line of an X-ray photoelectron spectrum (XPS). It counts from the clean face's vacuum level, with the substrate's own lines held where they are on the clean face, as spectra are aligned in practice. A measured spectrum counts from the sample's Fermi level, and so lies several eV lower, so it's the distances between the lines here, the substrate's included, that compare with one. A shift is this line less the other, so that a positive one is a higher binding energy. Its initial-state part is the change in the depth of the shell's Kohn–Sham level without a hole, and its final-state part is the rest, which is negative where the hole is better screened. Satellites, multiplets and vibrations are left out.", "method": "Plane-wave PAW DFT in VASP 6.6.1, in r²SCAN, HSE06 and PBEsol, all on that one structure, with a cutoff of 450 eV, real-space projectors, Gaussian smearing of 0.05 eV, the Γ point, and the Coulomb kernel cut off across the vacuum. The PAW files are O, Si_GW, N_GW, H, Al_GW and C. Each energy is the difference of two self-consistent total energies, with and without the hole (ΔSCF). The hole is spherical and has no spin, and the rest of the core is frozen. The runs have no spin. The electron leaves the slab. Our own classical correction turns the thin slab, with a hole in every cell, into a thick solid with one hole. It treats the hole as a charge in a layered dielectric (after Komsa and Pasquarello, Phys. Rev. Lett. 110, 095505, 2013), whose permittivity is the slab's own answer to a field in r²SCAN. With a hole the bands' fillings are held, with few or no empty bands, so VASP's warnings of too few bands and of their order are expected. The energy is minimised until a step gains under 3 meV, or for at most 16 steps (twice, if those still gain over 30), in PBEsol from the ground state's orbitals, and then in each other functional from the last one's. That aims at the state which grows out of the ground state, though where the hole pulls an empty level down, electrons can drift into it. Charges are Bader's, from critic2, and count the hole's own. They're only a rough guide to a shift, since a hole makes its atom's basin swell, and the border between two atoms of one element moves easily. So a species' gain of Bader electrons overstates what the hole draws from the slab, most of all where its atom is bonded to the surface. A bond here is a distance within about 0.4 Å of the sum of two covalent radii. For H that is 0.3 Å, so a line's fragment may be named without an H that bridges to the surface.", "scale": "The calculation gives only differences, so each functional is made to match one measured line of each element, which no shift depends on: Al 2p3/2 at 72.7 eV from the Fermi level in aluminium (as given by Preobrajenski et al., 2021), with HSE06 made to match r²SCAN on AlCl3 gas instead; O 1s at 539.9 eV in H2O gas (as given by Ozaki et al., 2016); C 1s at 290.84 eV in CH4 gas (as given by Wang and Chong, 2025); N 1s at 405.52 eV in NH3 gas (as given by Jana and Herbert, 2023); Si 2p3/2 at 107.1 eV in SiH4 gas (our estimate from the 107.3 eV that Ozaki et al., 2016 give for Si 2p, which we take for the doublet's centre). ", "known_errors": "Our lab check was on OH, water and small molecules on oxides, half of them on TiO₂. r²SCAN missed 14 measured shifts between two lines of one element in one sample by 0.30 eV on average, or 11% of their mean size (HSE06 by 0.31 eV and PBEsol by 0.29 eV), and by 1.1 at most, and had the right sign in 14 of the 14 of 0.2 eV or more. It missed 4 distances between lines of unlike elements by 0.34 eV on average, or 0.16% (HSE06 by 0.26 eV and PBEsol by 0.53 eV), and by 0.5 at most. That met our own marks. It had no case like this one, with such a species on this sort of substrate, so these values' errors may be larger. The scale of Al is set in a metallic crystal, and carries over to other materials less well. On such scales r²SCAN's binding energies of gases were off from measurements by -0.1 to +0.1 eV for Sn, -1.2 to -0.3 eV for Ti, -1.1 to -0.3 eV for Cr, +0.3 to +0.4 eV for Fe and +0.2 to +0.9 eV for Co (at most 0.3%), and no other element was tested. A distance between such a line and another element's has that error too, and shifts between like compounds should be surer. On the molecules by which we chose the PAW files, r²SCAN's shifts differed on average from those of all-electron PySCF, whose whole core relaxes, by 0.15 eV for Al (6%; 6 molecules; 0.09 eV in the final-state part alone), 0.03 eV for O (2%; 8 molecules; 0.05 eV in the final-state part alone), 0.05 eV for C (1%; 10 molecules; 0.03 eV in the final-state part alone), 0.04 eV for N (1%; 8 molecules; 0.02 eV in the final-state part alone) and 0.18 eV for Si (7%; 6 molecules; 0.11 eV in the final-state part alone). In tests on a few insulators and semiconductors, a line moved by 0.03 eV on average and 0.16 at most with the holes twice as far apart, at the same coverage (21 holes, in PBEsol); by 0.03 eV on average and 0.10 at most with a thicker slab (9 holes, in PBEsol); by 0.01 eV on average and 0.08 at most with a finer k-mesh (15 holes, in PBEsol); by 0.03 eV on average and 0.13 at most with a cutoff of 600 eV and exact projectors (9 holes, in r²SCAN). Between our thin slabs of one compound, the distance of the substrate's own lines from each other varies by up to about 0.4 eV (0.7 in SrTiO₃). No shift of a surface species from a free molecule was checked against measurements, and such a one also has the error of the face's vacuum level. The lines are for this coverage, and include the field of the species in the other cells. In three PBEsol tests outside metals, a quarter of the coverage moved a line by 0.14 to 0.37 eV, or 14 to 27% of the species' change to the vacuum level. A line also depends on its structure: bonds 0.02 Å shorter moved one molecule's Hf 4f by 0.22 eV.", "substrate": {"about": "Its own lines are of a hole on one atom near the clean slab's middle, which is only 4 Å under its outermost atoms, moved by their initial-state shifts to the mean of that element's atoms there.", "binding_energy_eV": {"Si 2p3/2": {"r²SCAN": 107.02, "HSE06": 107.04, "PBEsol": 106.8}, "O 1s": {"r²SCAN": 536.35, "HSE06": 536.3, "PBEsol": 536.35}}, "electronic_permittivity_in_the_slab's_middle_in_r²SCAN": 2.2, "change_of_the_vacuum_level_from_the_clean_face's_in_r²SCAN_eV": 0.59}, "lines": [{"line": "Al 2p3/2", "atom": "Al1", "which_is": "Al in C4H10AlO, bonded to O and C, and to 2 N of the surface", "atoms_like_it_with_itself": 1, "bond_lengths_ang": {"O": [1.74], "C": [1.96], "surface N": [1.83, 2.05]}, "height_over_the_clean_face's_outermost_heavy_atom_ang": 0.8, "binding_energy_eV": {"r²SCAN": 77.59, "HSE06": 77.54, "PBEsol": 77.46}, "shifts": [{"from": "free AlMe2(OiPr)'s Al bonded to O and 2 C", "eV": {"r²SCAN": -1.85, "HSE06": -1.89, "PBEsol": -1.91}, "initial-state_part_in_r²SCAN_eV": -1.01, "final-state_part_in_r²SCAN_eV": -0.84}], "in_r²SCAN": {"bader_charge_without_and_with_the_hole_e": [2.4, 2.68], "species'_gain_of_bader_electrons_with_the_hole": 0.32, "correction_for_the_hole's_images_already_included_eV": 2.17}}, {"line": "O 1s", "atom": "O2", "which_is": "O in C4H10AlO, bonded to C and Al", "atoms_like_it_with_itself": 1, "bond_lengths_ang": {"C": [1.42], "Al": [1.74]}, "hydrogen_bonds": ["accepted from N, 1.88 Å from the H"], "height_over_the_clean_face's_outermost_heavy_atom_ang": 1.5, "binding_energy_eV": {"r²SCAN": 535.05, "HSE06": 535.0, "PBEsol": 535.17}, "shifts": [{"from": "the substrate's own line", "eV": {"r²SCAN": -1.3, "HSE06": -1.3, "PBEsol": -1.18}, "initial-state_part_in_r²SCAN_eV": -1.1, "final-state_part_in_r²SCAN_eV": -0.2}, {"from": "free AlMe2(OiPr)'s O bonded to C and Al", "eV": {"r²SCAN": -1.74, "HSE06": -1.74, "PBEsol": -1.75}, "initial-state_part_in_r²SCAN_eV": -1.09, "final-state_part_in_r²SCAN_eV": -0.65}], "in_r²SCAN": {"bader_charge_without_and_with_the_hole_e": [-1.38, -0.78], "species'_gain_of_bader_electrons_with_the_hole": 0.12, "correction_for_the_hole's_images_already_included_eV": 2.24}}, {"line": "C 1s", "atom": "C3", "which_is": "C in C4H10AlO, bonded to 3 H and Al", "atoms_like_it_with_itself": 1, "bond_lengths_ang": {"H": [1.1, 1.1, 1.1], "Al": [1.96]}, "height_over_the_clean_face's_outermost_heavy_atom_ang": 2.0, "binding_energy_eV": {"r²SCAN": 287.85, "HSE06": 287.88, "PBEsol": 287.93}, "shifts": [{"from": "free AlMe2(OiPr)'s C bonded to 3 H and Al", "eV": {"r²SCAN": -1.73, "HSE06": -1.73, "PBEsol": -1.74}, "initial-state_part_in_r²SCAN_eV": -1.08, "final-state_part_in_r²SCAN_eV": -0.65}], "in_r²SCAN": {"bader_charge_without_and_with_the_hole_e": [-0.69, -1.33], "species'_gain_of_bader_electrons_with_the_hole": 0.1, "correction_for_the_hole's_images_already_included_eV": 2.26}}, {"line": "C 1s", "atom": "C4", "which_is": "C in C4H10AlO, bonded to H, O and 2 C", "atoms_like_it_with_itself": 1, "bond_lengths_ang": {"H": [1.1], "O": [1.42], "C": [1.52, 1.52]}, "height_over_the_clean_face's_outermost_heavy_atom_ang": 2.3, "binding_energy_eV": {"r²SCAN": 290.4, "HSE06": 290.44, "PBEsol": 290.43}, "shifts": [{"from": "free AlMe2(OiPr)'s C bonded to H, O and 2 C", "eV": {"r²SCAN": -1.49, "HSE06": -1.5, "PBEsol": -1.51}, "initial-state_part_in_r²SCAN_eV": -0.84, "final-state_part_in_r²SCAN_eV": -0.65}], "in_r²SCAN": {"bader_charge_without_and_with_the_hole_e": [0.65, -0.53], "species'_gain_of_bader_electrons_with_the_hole": 0.09, "correction_for_the_hole's_images_already_included_eV": 2.3}}, {"line": "C 1s", "atom": "C5", "which_is": "C in C4H10AlO, bonded to 3 H and C", "atoms_like_it_with_itself": 2, "bond_lengths_ang": {"H": [1.09, 1.09, 1.09], "C": [1.52]}, "height_over_the_clean_face's_outermost_heavy_atom_ang": 1.5, "binding_energy_eV": {"r²SCAN": 288.65, "HSE06": 288.66, "PBEsol": 288.64}, "shifts": [{"from": "free AlMe2(OiPr)'s C bonded to 3 H and C", "eV": {"r²SCAN": -1.64, "HSE06": -1.64, "PBEsol": -1.68}, "initial-state_part_in_r²SCAN_eV": -0.87, "final-state_part_in_r²SCAN_eV": -0.77}], "in_r²SCAN": {"bader_charge_without_and_with_the_hole_e": [0.02, -1.06], "species'_gain_of_bader_electrons_with_the_hole": 0.06, "range_of_the_like_atoms'_initial-state_shifts_from_this_one_eV": [0.0, 0.07], "correction_for_the_hole's_images_already_included_eV": 2.24}}, {"line": "N 1s", "atom": "N6", "which_is": "surface N bonded to 2 H and Si, and to Al of the species", "atoms_like_it_with_itself": 1, "bond_lengths_ang": {"H": [1.02, 1.03], "Si": [1.79], "species Al": [2.05]}, "hydrogen_bonds": ["donated to N, 2.37 Å from the H"], "height_over_the_clean_face's_outermost_heavy_atom_ang": -0.3, "binding_energy_eV": {"r²SCAN": 404.41, "HSE06": 404.46, "PBEsol": 404.33}, "in_r²SCAN": {"bader_charge_without_and_with_the_hole_e": [-1.71, -1.48], "correction_for_the_hole's_images_already_included_eV": 2.06}}, {"line": "N 1s", "atom": "N7", "which_is": "surface N bonded to H and Si, and to Al of the species", "atoms_like_it_with_itself": 1, "bond_lengths_ang": {"H": [1.01], "Si": [1.68], "species Al": [1.83]}, "height_over_the_clean_face's_outermost_heavy_atom_ang": -0.1, "binding_energy_eV": {"r²SCAN": 401.57, "HSE06": 401.59, "PBEsol": 401.66}, "in_r²SCAN": {"bader_charge_without_and_with_the_hole_e": [-1.95, -1.51], "correction_for_the_hole's_images_already_included_eV": 2.08}}], "agreement_of_the_functionals": {"shifts_whose_sign_they_agree_on": 6, "shifts_whose_sign_they_disagree_on": 0, "their_mean_span": "0.04 eV, or 3% of the shifts' mean size"}, "clean_face's_top_atoms'_binding_energies_in_r²SCAN_eV": ["N bonded to 2 H and Si, 0.0 Å deep: 403.10", "O bonded to 2 Si, 1.4 Å deep: 536.55", "N bonded to 2 H and Si, 0.4 Å deep: 403.08", "O bonded to 2 Si, 1.9 Å deep: 536.37"], "structure": {"about": "In Å, with z along the outward normal. The atoms with lines are numbered, and the rest of the species and the slab's nearest atoms follow.", "cell_ang": [[12.857, 0.0, 0.0], [-2.052, 12.692, 0.0], [0.0, 0.0, 23.0]], "atoms": ["Al1 0.00 0.00 0.00", "O2 -0.39 1.56 0.68", "C3 -0.21 -1.58 1.15", "C4 0.50 2.29 1.50", "C5 1.21 3.37 0.69", "N6 -1.67 -0.10 -1.18", "N7 1.59 0.00 -0.91", "H -0.38 -2.49 0.56", "H -1.05 -1.49 1.84", "H 0.68 -1.77 1.76", "C -0.28 2.89 2.66", "H 0.37 3.45 3.34", "H -0.78 2.10 3.23", "H -1.05 3.57 2.27", "H 1.27 1.62 1.92", "H 1.79 2.92 -0.12", "H 0.48 4.06 0.26", "H 1.90 3.94 1.33", "H 2.37 -0.48 -0.48", "H -2.31 -0.56 -0.54", "H -1.99 0.88 -1.22", "Si 1.94 0.79 -2.35", "Si -1.86 -0.83 -2.80", "H -1.47 2.78 -0.25", "H 1.66 -2.49 -1.02", "O 0.62 1.67 -2.73", "O -1.32 0.27 -3.84", "O 2.19 -0.26 -3.58", "O -1.03 -2.20 -2.83", "O -3.41 -1.19 -3.06", "O 3.22 1.79 -2.28", "H 3.36 5.59 -0.40", "H 1.76 -4.02 -0.41", "O -0.49 4.95 -2.28", "N -2.13 3.22 -0.89", "N 2.04 -3.42 -1.17", "H -3.10 3.19 -0.59", "Si -0.53 1.69 -3.86", "Si -1.79 3.98 -2.35"]}, "run_times": ["the ground state of a slab in VASP, in PBEsol and then r²SCAN and then HSE06, with its answer to a field (135 atoms): 903 s on 16 vCPUs (AMD EPYC).", "a core hole of a slab in VASP, in PBEsol and then r²SCAN and then HSE06, 7 runs (135 atoms): 675 to 905 s each on 16 vCPUs (AMD EPYC, Intel Xeon)."]}